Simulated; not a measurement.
{"formula": "CrAsS", "space_group": "P2_13", "property": "refractive index and optical absorption", "method": {"name": "r²SCAN by independent particles, moved to HSE06's gap, without excitons, local fields, phonons or spin–orbit coupling", "program": "dft", "known_error": "We have no test on magnets, and in our tests on 54 other crystals with direct gaps over 1.2 eV, it missed the refractive index measured below the gap by 3% on average."}, "notes": ["In a magnet one shift for all transitions is crude, and those within an ion's own shell, which colour many such crystals, are missing.", "HSE06 can open a false gap in a magnetic chalcogenide, pnictide or intermetallic compound of V, Cr, Fe, Co or Ni that is really a metal, or make a real gap far too wide: in one of our tests three times the measured one.", "The onsets share the error of HSE06's gap. In our tests on 44 magnetic insulators of 3d metals, HSE06 missed the measured gap, mostly an edge of absorption, by 0.7 eV on average, and was usually too wide.", "Coordinates of k are in the reciprocal axes of the conventional cell.", "The remaining notes are on the crystal's structure and ground state.", "r²SCAN can choose the wrong magnetic order, or give one to a crystal that really has none."], "caution": "Some of these results are doubtful; see the notes after them.", "values": {"refractive_index_at_long_wavelengths": 3.5, "electronic_permittivity": 12.3, "refractive_index_at_589_nm": 4.44, "abbe_number": null, "onset_of_direct_absorption_at_1_per_μm_eV": 2.18, "onset_above_band_gap_eV": 0.36, "onset_of_direct_absorption_at_10_per_μm_eV": 2.32, "direct_absorption_at_589_nm_per_μm": 0, "efficiency_of_an_ideal_solar_cell_0.5_μm_thick_by_direct_absorption_percent": 15.0}, "structure": {"cell": {"a": 5.951}, "sites": [["Cr", "4a", 0.2578, 0.2578, 0.2578], ["As", "4a", 0.6357, 0.6357, 0.6357], ["S", "4a", 0.8582, 0.8582, 0.8582]], "relaxed_in": "r²SCAN", "starting_structure": "a guess, made by putting other elements into a known structure and scaling its cell"}, "ground_state": {"method": "r²SCAN", "program": "dft", "energy_above_hull_meV_per_atom": 70, "magnetic_order": "ferromagnetic"}, "notes_on_the_results": {"notes": ["Every transition is moved up by 0.50 eV, which makes the least direct gap 2.17 eV, as in HSE06. The band gap in HSE06 is 1.82 eV, and without a phonon or the flip of a spin nothing is absorbed between the two.", "The transition across r²SCAN's least direct gap, at a point near k = (0.39, 0.32, 0.01), is weak: its Kane energy 2|p|²/m is 0.34 eV, as a mean over polarisations. The first transition at that point whose mean Kane energy is 1 eV or more lies 0.79 eV higher.", "Up to 9 eV, the mean ε₂, smoothed by 0.1 eV, has peaks of 18 at 3.3 eV and 13 at 5.3 eV.", "The index rises by 0.9522 from 656 to 486 nm, for an Abbe number of 3.6, which doesn't count, since the crystal absorbs at or near those wavelengths.", "Sunlight (AM1.5G) offers 19.1 mA/cm² above the band gap of 1.82 eV, of which a film 500 nm thick on a mirror, with no reflection at its front, absorbs 10.8 by direct transitions. With only the radiative loss of a perfect absorber with that gap, a film's efficiency would be 15.0%.", "The remaining notes are on the crystal's structure and ground state.", "Without a U, the gap in r²SCAN of a compound with moments on an open d shell can be several times too narrow."]}, "run_times": {"this_property": ["HSE06 single point with band energies (12 atoms, 32 k-points, bands at 4 k-points, spin-polarised): 61 s on 16 vCPUs (AMD EPYC).", "PBEsol+U single point (12 atoms, 3×3×3 k-mesh, spin-polarised): 10 s on 4 vCPUs (AMD EPYC).", "HSE06 single point (12 atoms, 32 k-points, spin-polarised): 39 s on 16 vCPUs (AMD EPYC).", "r²SCAN single point with independent-particle optics, 2 runs (12 atoms, 250 k-points, spin-polarised): 74 s (1 k-point for the optics, 39 empty bands) and 12 min (63 empty bands, k·p interpolation between the k-points) on 4 vCPUs (AMD EPYC).", "Together these used 78 vCPU-minutes."]}}